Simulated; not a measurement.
{"formula": "Rb3CeDy2S6", "space_group": "C2/m", "property": "refractive index and optical absorption", "method": {"name": "r²SCAN+rVV10 by independent particles, moved to HSE06's gap, without excitons, local fields, phonons or spin–orbit coupling", "program": "our DFT code", "known_error": "We have no test on magnets or with 4f electrons held in the core, and in our tests on 54 other crystals with direct gaps over 1.2 eV, it missed the refractive index measured below the gap by 3% on average."}, "notes": ["Spin–orbit coupling, which is left out, splits a partly filled f shell, and may change the gap and this spectrum markedly.", "The onsets share the error of HSE06's gap. We have no test on such magnets, and in our tests on 44 magnetic insulators of 3d metals HSE06 missed the measured gap by 0.7 eV on average.", "The remaining notes are on the crystal's structure and ground state.", "Dy is calculated as trivalent, with its 4f electrons held in the core, so their moment and levels are left out. Its PAW file is pslibrary's, regenerated with an added f projector that was set by agreement with VASP.", "r²SCAN leaves the 4f electron of trivalent Ce at the Fermi level, which can make an insulator a metal. A partly filled 4f shell has several states in r²SCAN, and a calculation can end in one that is up to 0.1 eV per atom above the lowest.", "Beside the open 4f shell of trivalent Ce, Eu or Yb, the gap in r²SCAN+rVV10 usually opens at the 4f levels, and was 4 to 8 times too narrow in our tests on five oxides.", "r²SCAN+rVV10 can choose the wrong magnetic order, or give one to a crystal that really has none."], "caution": "Some of these results are doubtful; see the notes after them.", "values": {"refractive_index_at_long_wavelengths": 2.0, "electronic_permittivity": 3.99, "refractive_index_at_589_nm": 2.05, "refractive_index_at_589_nm_by_polarisation": {"perpendicular to the ab plane": 1.99, "at 33° from a": 2.08, "at 33° from b": 2.08}, "birefringence_at_long_wavelengths": 0.076, "birefringence_at_589_nm": 0.088, "abbe_number": 27, "onset_of_direct_absorption_at_1_per_μm_eV": 3.21, "onset_above_band_gap_eV": 0.26, "onset_of_direct_absorption_at_10_per_μm_eV": 5.43, "direct_absorption_at_589_nm_per_μm": 0, "efficiency_of_an_ideal_solar_cell_0.5_μm_thick_by_direct_absorption_percent": 2.3}, "structure": {"cell": {"a": 7.112, "b": 12.317, "c": 7.967, "beta": 107.32}, "sites": [["Rb", "2a", 0, 0, 0], ["Rb", "4g", 0, 0.3351, 0], ["Ce", "2d", 0, 0.5, 0.5], ["Dy", "4h", 0, 0.1668, 0.5], ["S", "4i", 0.2216, 0, 0.695], ["S", "8j", 0.237, 0.3283, 0.6955]], "relaxed_in": "r²SCAN+rVV10", "starting_structure": "a calculated one from the Alexandria database"}, "ground_state": {"method": "r²SCAN+rVV10", "program": "our DFT code", "energy_above_hull_meV_per_atom": 4, "magnetic_order_without_the_4f_moments_of_Dy": "antiferromagnetic", "kind_of_order_is_decided_in_this_method": false}, "notes_on_the_results": {"notes": ["Every transition is moved up by 2.18 eV, which makes the least direct gap 2.95 eV, as in HSE06. That is also its band gap.", "The transition across r²SCAN+rVV10's least direct gap is weak: its Kane energy 2|p|²/m is 0.01 eV, as a mean over polarisations. That is summed over the 2 transitions within about 0.03 eV of the lowest. The first transition at that point whose mean Kane energy is 1 eV or more lies 2.43 eV higher.", "Some polarisation reaches 1 per μm at 3.15 eV, but from 4.18 to 5.30 eV none does, and only at 5.36 eV do they all. The first polarisation lies at 29° from b and the last nearly perpendicular to the ab plane, 84° apart. In between, the strongest absorption falls back to 0.15 per μm, at 4.54 eV.", "Up to 10 eV, the mean ε₂, smoothed by 0.1 eV, has peaks of 5.5 at 6.4 eV and 7.1 at 8.8 eV.", "Sunlight (AM1.5G) offers 2.1 mA/cm² above the band gap of 2.95 eV, of which a film 500 nm thick on a mirror, with no reflection at its front, absorbs 1.0. With only the radiative loss of a perfect absorber with that gap, a film's efficiency would be 2.3%. That is as uncertain as the absorption near the edge.", "The shift exceeds the gap that it corrects, so the strength of the absorption near the edge is uncertain. Where that absorption is strong, the index is uncertain too, even at long wavelengths. In a magnet one shift for all transitions is crude, and those within an ion's own shell, which colour many such crystals, are missing. The 4f electrons of Dy are held in the core, so every transition from or to them is missing, and the real crystal can absorb light below these onsets. r²SCAN+rVV10 misplaces the f levels of Ce, so the transitions from or to them are unreliable.", "A weaker band lies below the main absorption, and the onset at 1 per μm may be either's.", "The remaining notes are on the crystal's structure and ground state.", "The magnetic order is undecided, since the lowest states are too close to rank with confidence. The spins lie 7.1 Å or more apart and hardly couple, so they would be paramagnetic at all but the lowest temperatures."]}, "run_times": {"this_property": ["Our DFT code, HSE06 single point with band energies (24 atoms, 12 k-points, bands at 6 k-points, spin-polarised): 8.3 min on 32 vCPUs (Intel Xeon).", "Our DFT code, r²SCAN+rVV10 single point with independent-particle optics, 2 runs (24 atoms, 72 k-points, spin-polarised): 2.5 min (1 k-point for the optics, 81 empty bands) and 1.9 h (163 empty bands, k·p interpolation between the k-points) on 16 vCPUs (Intel Xeon).", "Together these used 35 vCPU-hours."]}}